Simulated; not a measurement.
{"property": "core-level binding energies and their shifts (XPS)", "surface": "hydroxylated bixbyite In₂O₃(111), with 3.4 bridging OH per nm²", "species": "What this step leaves on the surface.", "step": "Surface group's replacement, on hydroxylated bixbyite In₂O₃(111), with 3.4 bridging OH per nm²: EtOH replaces a surface OH with OEt, releasing H₂O", "equation": "OH* + EtOH → OEt* + H₂O", "notation": "A star marks what is bound to the surface.", "molecules": ["EtOH, ethanol", "H₂O, water"], "structure_from": "r²SCAN+rVV10 in our DFT code relaxed it, after a search with a learned potential. In that functional the step's energy is -0.15 eV, where a negative one is downhill. That doesn't show that the step occurs, and the product may have lower forms.", "series": ["Core levels after a step on several surfaces: EtOH replaces a surface OH with OEt, releasing H₂O, changing the surface", "Core levels after a step on hydroxylated bixbyite In₂O₃(111), with 3.4 bridging OH per nm²: HY replaces a surface OH with Y, releasing H₂O, changing the molecule HY"], "slab": "The slab was cut from the bulk crystal, with 3 trilayers, of which the lowest is held. Water was split on it, at places that were sought with the learned potential PET-MAD and ranked in r²SCAN+rVV10. Its back has the same ending, which is held too. Here its cell has 78 O, 48 In, 16 H and 2 C in all, on 1.78 nm², which makes 0.56 of the added species per nm².", "definition": "A binding energy is the energy that takes one electron out of that atom's core shell, with the other electrons relaxed and the nuclei held, as in the main line of an X-ray photoelectron spectrum (XPS). It counts from the clean face's vacuum level, with the substrate's own lines held where they are on the clean face, as spectra are aligned in practice. A measured spectrum counts from the sample's Fermi level, and so lies several eV lower, so it's the distances between the lines here, the substrate's included, that compare with one. A shift is this line less the other, so that a positive one is a higher binding energy. Its initial-state part is the change in the depth of the shell's Kohn–Sham level without a hole, and its final-state part is the rest, which is negative where the hole is better screened. Satellites, multiplets and vibrations are left out.", "method": "Plane-wave PAW DFT in VASP 6.6.1, in r²SCAN, HSE06 and PBEsol, all on that one structure, with a cutoff of 450 eV, real-space projectors, Gaussian smearing of 0.05 eV, the Γ point, and the Coulomb kernel cut off across the vacuum. The PAW files are O, In_d, H and C. Each energy is the difference of two self-consistent total energies, with and without the hole (ΔSCF). The hole is spherical and has no spin, and the rest of the core is frozen. The runs have no spin. The electron leaves the slab. Our own classical correction turns the thin slab, with a hole in every cell, into a thick solid with one hole. It treats the hole as a charge in a layered dielectric (after Komsa and Pasquarello, Phys. Rev. Lett. 110, 095505, 2013), whose permittivity is the slab's own answer to a field in r²SCAN. With a hole the bands' fillings are held, with few or no empty bands, so VASP's warnings of too few bands and of their order are expected. The energy is minimised until a step gains under 3 meV, or for at most 16 steps (twice, if those still gain over 30), in PBEsol from the ground state's orbitals, and then in each other functional from the last one's. That aims at the state which grows out of the ground state, though where the hole pulls an empty level down, electrons can drift into it. Charges are Bader's, from critic2, and count the hole's own. They're only a rough guide to a shift, since a hole makes its atom's basin swell, and the border between two atoms of one element moves easily. So a species' gain of Bader electrons overstates what the hole draws from the slab, most of all where its atom is bonded to the surface. A bond here is a distance within about 0.4 Å of the sum of two covalent radii.", "scale": "The calculation gives only differences, so each functional is made to match one measured line of each element, which no shift depends on: O 1s at 539.9 eV in H2O gas (as given by Ozaki et al., 2016); C 1s at 290.84 eV in CH4 gas (as given by Wang and Chong, 2025); In 3d5/2 at 443.9 eV from the Fermi level in indium (as given by the X-Ray Data Booklet), with HSE06 made to match r²SCAN on InMe3 gas instead. ", "known_errors": "Our lab check was on OH, water and small molecules on oxides, half of them on TiO₂. r²SCAN missed 14 measured shifts between two lines of one element in one sample by 0.30 eV on average, or 11% of their mean size (HSE06 by 0.31 eV and PBEsol by 0.29 eV), and by 1.1 at most, and had the right sign in 14 of the 14 of 0.2 eV or more. It missed 4 distances between lines of unlike elements by 0.34 eV on average, or 0.16% (HSE06 by 0.26 eV and PBEsol by 0.53 eV), and by 0.5 at most. That met our own marks. The scale of In is set in a metallic crystal, and carries over to other materials less well. On such scales r²SCAN's binding energies of gases were off from measurements by -0.1 to +0.1 eV for Sn, -1.2 to -0.3 eV for Ti, -1.1 to -0.3 eV for Cr, +0.3 to +0.4 eV for Fe and +0.2 to +0.9 eV for Co (at most 0.3%), and no other element was tested. A distance between such a line and another element's has that error too, and shifts between like compounds should be surer. On the molecules by which we chose the PAW files, r²SCAN's shifts differed on average from those of all-electron PySCF, whose whole core relaxes, by 0.03 eV for O (2%; 8 molecules; 0.05 eV in the final-state part alone), 0.05 eV for C (1%; 10 molecules; 0.03 eV in the final-state part alone) and 0.04 eV for In (2%; 3 molecules; 0.08 eV in the final-state part alone). In tests on a few insulators and semiconductors, a line moved by 0.03 eV on average and 0.16 at most with the holes twice as far apart, at the same coverage (21 holes, in PBEsol); by 0.03 eV on average and 0.10 at most with a thicker slab (9 holes, in PBEsol); by 0.01 eV on average and 0.08 at most with a finer k-mesh (15 holes, in PBEsol); by 0.03 eV on average and 0.13 at most with a cutoff of 600 eV and exact projectors (9 holes, in r²SCAN). Between our thin slabs of one compound, the distance of the substrate's own lines from each other varies by up to about 0.4 eV (0.7 in SrTiO₃). No shift of a surface species from a free molecule was checked against measurements, and such a one also has the error of the face's vacuum level. The lines are for this coverage, and include the field of the species in the other cells. In three PBEsol tests outside metals, a quarter of the coverage moved a line by 0.14 to 0.37 eV, or 14 to 27% of the species' change to the vacuum level. A line also depends on its structure: bonds 0.02 Å shorter moved one molecule's Hf 4f by 0.22 eV.", "substrate": {"about": "Its own lines are of a hole on one atom near the clean slab's middle, which is only 4 Å under its outermost atoms, moved by their initial-state shifts to the mean of that element's atoms there.", "binding_energy_eV": {"In 3d5/2": {"r²SCAN": 448.24, "HSE06": 448.26, "PBEsol": 448.19}, "O 1s": {"r²SCAN": 533.87, "HSE06": 533.83, "PBEsol": 534.06}}, "standard_deviation_of_those_atoms'_levels_in_r²SCAN_eV": {"In": 0.26, "O": 0.22}, "electronic_permittivity_in_the_slab's_middle_in_r²SCAN": 4.3, "change_of_the_vacuum_level_from_the_clean_face's_in_r²SCAN_eV": 0.05}, "lines": [{"line": "O 1s", "atom": "O1", "which_is": "O in C2H5O, bonded to C, and to 2 In of the surface", "atoms_like_it_with_itself": 1, "bond_lengths_ang": {"C": [1.4], "surface In": [2.23, 2.28]}, "height_over_the_clean_face's_outermost_heavy_atom_ang": 0.0, "binding_energy_eV": {"r²SCAN": 534.98, "HSE06": 534.94, "PBEsol": 535.09}, "shifts": [{"from": "the substrate's own line", "eV": {"r²SCAN": 1.11, "HSE06": 1.11, "PBEsol": 1.03}, "initial-state_part_in_r²SCAN_eV": 0.26, "final-state_part_in_r²SCAN_eV": 0.85}, {"from": "free EtOH's O bonded to H and C", "eV": {"r²SCAN": -3.78, "HSE06": -3.82, "PBEsol": -3.74}, "initial-state_part_in_r²SCAN_eV": -0.93, "final-state_part_in_r²SCAN_eV": -2.85}], "in_r²SCAN": {"bader_charge_without_and_with_the_hole_e": [-1.22, -0.74], "species'_gain_of_bader_electrons_with_the_hole": 0.29, "correction_for_the_hole's_images_already_included_eV": 1.87}}, {"line": "C 1s", "atom": "C2", "which_is": "C in C2H5O, bonded to 2 H, O and C", "atoms_like_it_with_itself": 1, "bond_lengths_ang": {"H": [1.1, 1.11], "O": [1.4], "C": [1.52]}, "height_over_the_clean_face's_outermost_heavy_atom_ang": 1.1, "binding_energy_eV": {"r²SCAN": 290.51, "HSE06": 290.55, "PBEsol": 290.45}, "shifts": [{"from": "free EtOH's C bonded to 2 H, O and C", "eV": {"r²SCAN": -1.83, "HSE06": -1.82, "PBEsol": -1.9}, "initial-state_part_in_r²SCAN_eV": -0.17, "final-state_part_in_r²SCAN_eV": -1.66}], "in_r²SCAN": {"bader_charge_without_and_with_the_hole_e": [0.62, -0.53], "species'_gain_of_bader_electrons_with_the_hole": 0.19, "correction_for_the_hole's_images_already_included_eV": 1.98}}, {"line": "C 1s", "atom": "C3", "which_is": "C in C2H5O, bonded to 3 H and C", "atoms_like_it_with_itself": 1, "bond_lengths_ang": {"H": [1.09, 1.09, 1.09], "C": [1.52]}, "height_over_the_clean_face's_outermost_heavy_atom_ang": 1.8, "binding_energy_eV": {"r²SCAN": 289.21, "HSE06": 289.23, "PBEsol": 289.18}, "shifts": [{"from": "free EtOH's C bonded to 3 H and C", "eV": {"r²SCAN": -1.52, "HSE06": -1.51, "PBEsol": -1.59}, "initial-state_part_in_r²SCAN_eV": -0.2, "final-state_part_in_r²SCAN_eV": -1.32}], "in_r²SCAN": {"bader_charge_without_and_with_the_hole_e": [0.02, -1.1], "species'_gain_of_bader_electrons_with_the_hole": 0.14, "correction_for_the_hole's_images_already_included_eV": 2.1}}, {"line": "In 3d5/2", "atom": "In4", "which_is": "surface In bonded to 5 O, and to O of the species", "atoms_like_it_with_itself": 2, "bond_lengths_ang": {"O": [2.16, 2.17, 2.2, 2.24, 2.29], "species O": [2.28]}, "height_over_the_clean_face's_outermost_heavy_atom_ang": -1.4, "binding_energy_eV": {"r²SCAN": 448.43, "HSE06": 448.45, "PBEsol": 448.35}, "shifts": [{"from": "the substrate's own line", "eV": {"r²SCAN": 0.19, "HSE06": 0.19, "PBEsol": 0.16}, "initial-state_part_in_r²SCAN_eV": 0.11, "final-state_part_in_r²SCAN_eV": 0.08}], "in_r²SCAN": {"bader_charge_without_and_with_the_hole_e": [1.94, 2.36], "range_of_the_like_atoms'_initial-state_shifts_from_this_one_eV": [0.0, 0.09], "correction_for_the_hole's_images_already_included_eV": 1.71}}], "agreement_of_the_functionals": {"shifts_whose_sign_they_agree_on": 5, "shifts_whose_sign_they_disagree_on": 0, "their_mean_span": "0.07 eV, or 4% of the shifts' mean size"}, "clean_face's_top_atoms'_binding_energies_in_r²SCAN_eV": ["O bonded to H and 2 In, 0.0 Å deep: 535.39", "In bonded to 6 O, 1.2 Å deep: 448.66", "O bonded to H and 3 In, 0.3 Å deep: 536.43", "O bonded to 3 In, 0.8 Å deep: 533.67", "In bonded to 5 O, 1.3 Å deep: 448.44", "O bonded to 4 In, 2.2 Å deep: 533.57", "O bonded to 4 In, 1.9 Å deep: 534.00", "In bonded to 5 O, 1.7 Å deep: 448.78"], "structure": {"about": "In Å, with z along the outward normal. The atoms with lines are numbered, and the rest of the species and the slab's nearest atoms follow.", "cell_ang": [[14.324, 0.0, 0.0], [-7.162, 12.405, 0.0], [0.0, 0.0, 23.0]], "atoms": ["O1 0.00 0.00 0.00", "C2 -0.02 -0.95 1.03", "C3 -1.34 -0.92 1.78", "In4 -1.76 0.38 -1.40", "H -2.17 -1.14 1.10", "H -1.51 0.07 2.20", "H -1.36 -1.66 2.58", "H 0.80 -0.76 1.74", "H 0.15 -1.98 0.65", "O -3.71 -0.43 -0.95", "O 0.04 1.22 -2.26", "O -2.04 2.49 -0.85", "In 1.75 0.54 -1.27", "O -2.21 0.41 -3.59", "O -1.55 -1.84 -1.89", "In 0.19 -2.98 -1.79", "H 3.60 -0.70 0.63", "O 1.86 -3.91 -0.96", "O 1.68 -1.39 -2.23", "O 1.81 2.64 -0.70", "In -0.12 3.32 -1.27", "In -3.69 -2.36 -1.77", "In -0.33 1.56 -4.26", "O 3.53 -0.58 -0.32", "In -1.66 -1.55 -4.27"]}, "run_times": ["the ground state of a slab in VASP, in PBEsol and then r²SCAN and then HSE06, with its answer to a field (144 atoms): 3,519 s on 16 vCPUs (Intel Xeon).", "a core hole of a slab in VASP, in PBEsol and then r²SCAN and then HSE06, 4 runs (144 atoms): 2,255 to 2,757 s each on 16 vCPUs (AMD EPYC, Intel Xeon)."]}